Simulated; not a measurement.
{"formula": "SrAg8Al4", "space_group": "I4/mmm", "property": "orbital make-up of the electronic states", "method": {"name": "r²SCAN, with Löwdin's projections of the states", "program": "our DFT code", "known_error": "In our tests on 61 crystals, our DFT code and VASP agreed within 0.05 eV on a centre and 1 point on a share nine times in ten, but another choice of orbitals often changes a share by 10 to 60% of itself, and typically moves a centre by 0.1 eV, or by 0.3 for an early metal's d and 0.7 for a metal's p."}, "notes": ["Our DFT code projects the states on free atoms' orbitals, made orthogonal by Löwdin's method, and our own script averages over energy, so counts and shares are approximate.", "A shell's centre is the mean energy of the middle 80% of its filled states, over all its element's atoms, and its marks are the means around their 10% and 90% points. Its count includes its share of the bonds, so a formally empty shell has one too.", "Energies are from the Fermi level, and states are counted down to −12 eV, or −17 for Al 3p. A shell may have gaps between its marks, so its centre is a mean and needn't be a level. Weight in a distant band can pull a mark far out, and the centre too.", "Densities of states are of both spins, and are converged to about 5%, except beside narrow peaks and in dips. Those at the Fermi level are averaged over about 0.1 eV, so beside a steep edge they take in its tail.", "The rest of the states lies in shells that aren't named, such as most elements' outer s, or in no orbital, as between the atoms. Most metals' empty p shells aren't projected on, so their neighbours' counts and shares take in part of that weight.", "The empty d shell of Sr is projected on for the shares, and not for the counts.", "The d shell of Sr is wide enough to take in part of the neighbours' states, so its weight at the Fermi level can be too high."], "structure": {"cell": {"a": 9.383, "c": 5.37}, "sites": [["Sr", "2a", 0, 0, 0], ["Ag", "8i", 0.3464, 0, 0], ["Ag", "8j", 0.2787, 0.5, 0], ["Al", "8f", 0.25, 0.25, 0.25]], "relaxed_in": "r²SCAN", "starting_structure": "a calculated one from the Open Quantum Materials Database"}, "values": {"filled_shells": {"Ag 4d": {"electrons_per_atom": 9.8, "centre_eV": -5.29, "lower_mark_eV": -6.3, "upper_mark_eV": -4.1}, "Al 3p": {"electrons_per_atom": 2.8, "centre_eV": -3.33, "lower_mark_eV": -7.0, "upper_mark_eV": -0.6}}, "states_at_the_fermi_level_per_eV_per_atom": 0.28, "mean_states_per_eV_per_atom_in_ranges_from_the_fermi_level": {"−1.5 to 0 eV": 0.32, "−0.3 to 0 eV": 0.29, "0 to 0.3 eV": 0.3, "0 to 1.5 eV": 0.27}, "shares_at_the_fermi_level_percent": {"Al 3p": 39, "Sr 4d": 16, "Ag 4d": 10, "the rest": 35}, "states_at_the_fermi_level_per_eV_per_atom_of_its_element": {"Sr 4d": 0.57, "Ag 4d": 0.046, "Al 3p": 0.35}}, "ground_state": {"method": "r²SCAN", "program": "our DFT code", "energy_above_hull_meV_per_atom": 0, "magnetic_order": "none"}, "notes_on_the_results": {"notes": ["Within 1.5 eV of the Fermi level the density of states, per eV and atom and averaged over about 0.1 eV, is highest (0.35) at −1.15 eV. Within 1.5 eV of the Fermi level it is lowest (0.19) at +1.00 eV."]}, "run_times": {"this_property": ["Our DFT code, r²SCAN single point with density of states, 2 runs (13 atoms, 8×8×8 k-mesh, 14×14×14 k-mesh for the density of states): 34 s each on 16 vCPUs (AMD EPYC).", "Of these, the runs added for the analysis of the shells (methods run: r²SCAN) used 9.1 vCPU-minutes.", "Of these, the runs added for the analysis of the Fermi level (methods run: r²SCAN) used 9.1 vCPU-minutes.", "A calculation may also rest on runs that weren't added for it."]}}